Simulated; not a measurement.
{"material": "Si₀.₆₈₇₅Ge₀.₃₁₂₅/Ge₀.₉₆₈₇₅Sn₀.₀₃₁₂₅ on Si₀.₀₆₂₅Ge₀.₉₃₇₅(001)", "family": "junctions of silicon, germanium and tin", "design": {"substrate": "Si0.0625Ge0.9375", "face": "001", "first": "Si0.6875Ge0.3125", "second": "Ge0.96875Sn0.03125"}, "junction": "Si₀.₆₈₇₅Ge₀.₃₁₂₅/Ge₀.₉₆₈₇₅Sn₀.₀₃₁₂₅ on Si₀.₀₆₂₅Ge₀.₉₃₇₅(001)", "substrate": "Si0.0625Ge0.9375", "face": "001", "method": "VASP. Each layer is strained to the substrate's lattice and relaxed in r²SCAN+rVV10. Its band edges are HSE06's, plus the shift that spin–orbit coupling gives the valence edge in r²SCAN. A superlattice of the two, relaxed in r²SCAN, lines them up. An alloy's conduction edge is the centre of its lowest unfolded valley. Its valence edge comes from the centre of its cell's three top levels, split again by the standard three-band formula, with its parents' calculated splitting under this strain and the cell's own strength of spin–orbit coupling.", "check_against_measurements": {"summary": "Against 19 measured junctions on (001), the barrier for holes missed by 0.10 eV on average, which passed narrowly. Most were measured by only one laboratory each, 17 have pure silicon as one side, and only three differ in tin, by up to 10%. The four barriers for electrons all join silicon to alloys with at most 35% germanium, so those in germanium-rich or tin alloys are unchecked, as are junctions of germanium with its tin alloys, the (110) face and the gaps.", "properties": {"barrier for holes": {"bar": "met", "least_change_taken_as_resolved": "0.2 eV"}, "barrier for electrons": {"bar": "missed, with only four measured junctions against the six needed, though those were 0.05 eV off on average", "least_change_taken_as_resolved": "0.2 eV"}}}, "limits": "The atoms are at rest and the interfaces abrupt. Each layer is taken as coherent and uniform, whether or not it could be grown so. This method's gaps are mostly too small, by up to about 0.3 eV in cubic III–V compounds, 0.5 in cubic II–VI ones and 0.9 in ZnO, so it can close a narrow gap that is really open. Against the centre of the top levels in cells of 256 atoms, in r²SCAN without spin–orbit coupling, an alloy's valence edge was mostly within 0.04 eV, but up to 0.12 too low in alloys of very unlike anions, whose highest, partly localised level lay up to 0.18 above it. The small cell also mixes the valleys, so the conduction edge can lie 0.3 eV above the cell's lowest level, and is then uncertain by about 0.1.", "definition": "A barrier is the step in energy that a carrier meets in passing from the first layer into the second, as the mean of the superlattice's two interfaces. For electrons it is the second layer's conduction edge less the first's, and for holes the first layer's valence edge less the second's.", "barriers_eV": {"HSE06": {"electrons": 0.475, "holes": -0.379}, "HSE06 with spin–orbit coupling": {"electrons": 0.475, "holes": -0.471}}, "alignment_as_calculated": "of type II, with electrons in the first layer and holes in the second, whose edges lie 0.14 eV apart (within the method's error of touching)", "first_layer": {"material": "Si0.6875Ge0.3125", "cell": "one special quasirandom structure of 32 atoms", "unstrained_a_by_Vegards_law_A": 5.5, "mean_strain_in_plane_percent": 2.49, "strain_along_growth_axis_percent": -2.1, "mean_tensile_stress_in_plane_GPa": 4.2, "mean_bond_lengths_A": {"Ge–Ge": 2.456, "Si–Ge": 2.419, "Si–Si": 2.382}, "band_gap_eV": {"HSE06": 0.616, "HSE06 with spin–orbit coupling": 0.607}, "HSE06_valleys_above_conduction_edge_eV": {"Δ": [0.44, 0.44, 0.0], "X": [0.52, 0.51, 0.18], "L": [0.74, 0.76, 0.76, 0.75], "Γ": [1.94]}, "splitting_of_top_two_valence_bands_from_its_parents_under_this_strain_eV": 0.286, "small_cells_own_highest_level_above_the_valence_edge_eV": -0.003, "structure_before_relaxing": {"cell_A": [[7.972, 0.0, 0.0], [0.0, 7.972, 0.0], [0.0, 0.0, 10.749]], "symbols": ["Si", "Si", "Ge", "Si", "Ge", "Si", "Si", "Si", "Si", "Si", "Si", "Si", "Si", "Ge", "Si", "Si", "Ge", "Si", "Ge", "Si", "Si", "Si", "Si", "Si", "Si", "Ge", "Ge", "Ge", "Ge", "Ge", "Si", "Si"], "positions_A": [[0.0, 0.0, 0.672], [1.993, 0.0, 2.015], [1.993, 1.993, 3.359], [0.0, 1.993, 4.702], [0.0, 0.0, 6.046], [1.993, 0.0, 7.39], [1.993, 1.993, 8.733], [0.0, 1.993, 10.077], [0.0, 3.986, 0.672], [1.993, 3.986, 2.015], [1.993, 5.979, 3.359], [0.0, 5.979, 4.702], [0.0, 3.986, 6.046], [1.993, 3.986, 7.39], [1.993, 5.979, 8.733], [0.0, 5.979, 10.077], [3.986, 0.0, 0.672], [5.979, 0.0, 2.015], [5.979, 1.993, 3.359], [3.986, 1.993, 4.702], [3.986, 0.0, 6.046], [5.979, 0.0, 7.39], [5.979, 1.993, 8.733], [3.986, 1.993, 10.077], [3.986, 3.986, 0.672], [5.979, 3.986, 2.015], [5.979, 5.979, 3.359], [3.986, 5.979, 4.702], [3.986, 3.986, 6.046], [5.979, 3.986, 7.39], [5.979, 5.979, 8.733], [3.986, 5.979, 10.077]]}, "structure_after_relaxing": {"cell_A": [[7.972, 0.0, 0.0], [0.0, 7.972, 0.0], [0.0, 0.0, 10.769]], "symbols": ["Si", "Si", "Ge", "Si", "Ge", "Si", "Si", "Si", "Si", "Si", "Si", "Si", "Si", "Ge", "Si", "Si", "Ge", "Si", "Ge", "Si", "Si", "Si", "Si", "Si", "Si", "Ge", "Ge", "Ge", "Ge", "Ge", "Si", "Si"], "positions_A": [[0.004, -0.0, 0.664], [1.959, -0.022, 2.01], [1.988, 1.993, 3.355], [0.005, 2.01, 4.732], [0.008, -0.003, 6.08], [2.015, 0.005, 7.441], [1.987, 1.967, 8.776], [0.008, 1.978, 10.102], [0.029, 3.987, 0.629], [1.991, 4.008, 1.986], [1.963, 5.979, 3.333], [0.03, 5.961, 4.711], [0.005, 3.989, 6.032], [1.959, 3.982, 7.435], [1.99, 6.005, 8.769], [0.004, 5.994, 10.095], [3.982, -0.004, 0.67], [6.012, 0.003, 1.99], [5.984, 1.965, 3.378], [3.981, 1.956, 4.726], [3.979, 0.022, 6.101], [5.958, 0.001, 7.436], [5.985, 1.972, 8.782], [3.978, 2.01, 10.082], [3.956, 3.991, 0.635], [5.979, 3.982, 1.964], [6.011, 6.004, 3.354], [3.956, 6.016, 4.705], [3.982, 3.962, 6.051], [6.013, 3.986, 7.429], [5.982, 6.001, 8.774], [3.982, 5.962, 10.075]]}}, "second_layer": {"material": "Ge0.96875Sn0.03125", "cell": "one special quasirandom structure of 32 atoms", "unstrained_a_by_Vegards_law_A": 5.678, "mean_strain_in_plane_percent": -0.72, "strain_along_growth_axis_percent": 0.6, "mean_tensile_stress_in_plane_GPa": -1.1, "mean_bond_lengths_A": {"Ge–Ge": 2.445, "Ge–Sn": 2.566}, "band_gap_eV": {"HSE06": 0.712, "HSE06 with spin–orbit coupling": 0.61}, "HSE06_valleys_above_conduction_edge_eV": {"L": [0.0, 0.0, 0.0, 0.0], "Γ": [0.04], "Δ": [0.22, 0.22, 0.34], "X": [0.38, 0.38, 0.49]}, "splitting_of_top_two_valence_bands_from_its_parents_under_this_strain_eV": 0.064, "small_cells_own_highest_level_above_the_valence_edge_eV": 0.005, "structure_before_relaxing": {"cell_A": [[7.972, 0.0, 0.0], [0.0, 7.972, 0.0], [0.0, 0.0, 11.434]], "symbols": ["Ge", "Ge", "Ge", "Ge", "Ge", "Ge", "Ge", "Ge", "Ge", "Ge", "Ge", "Ge", "Ge", "Ge", "Ge", "Ge", "Ge", "Ge", "Ge", "Ge", "Ge", "Ge", "Ge", "Ge", "Ge", "Ge", "Ge", "Ge", "Ge", "Sn", "Ge", "Ge"], "positions_A": [[0.0, 0.0, 0.715], [1.993, 0.0, 2.144], [1.993, 1.993, 3.573], [0.0, 1.993, 5.002], [0.0, 0.0, 6.431], [1.993, 0.0, 7.861], [1.993, 1.993, 9.29], [0.0, 1.993, 10.719], [0.0, 3.986, 0.715], [1.993, 3.986, 2.144], [1.993, 5.979, 3.573], [0.0, 5.979, 5.002], [0.0, 3.986, 6.431], [1.993, 3.986, 7.861], [1.993, 5.979, 9.29], [0.0, 5.979, 10.719], [3.986, 0.0, 0.715], [5.979, 0.0, 2.144], [5.979, 1.993, 3.573], [3.986, 1.993, 5.002], [3.986, 0.0, 6.431], [5.979, 0.0, 7.861], [5.979, 1.993, 9.29], [3.986, 1.993, 10.719], [3.986, 3.986, 0.715], [5.979, 3.986, 2.144], [5.979, 5.979, 3.573], [3.986, 5.979, 5.002], [3.986, 3.986, 6.431], [5.979, 3.986, 7.861], [5.979, 5.979, 9.29], [3.986, 5.979, 10.719]]}, "structure_after_relaxing": {"cell_A": [[7.972, 0.0, 0.0], [0.0, 7.972, 0.0], [0.0, 0.0, 11.424]], "symbols": ["Ge", "Ge", "Ge", "Ge", "Ge", "Ge", "Ge", "Ge", "Ge", "Ge", "Ge", "Ge", "Ge", "Ge", "Ge", "Ge", "Ge", "Ge", "Ge", "Ge", "Ge", "Ge", "Ge", "Ge", "Ge", "Ge", "Ge", "Ge", "Ge", "Sn", "Ge", "Ge"], "positions_A": [[0.017, -0.0, 0.736], [1.993, 0.0, 2.142], [1.993, 1.976, 3.548], [0.016, 1.976, 4.975], [0.0, 0.0, 6.43], [1.993, 0.0, 7.854], [1.993, 1.993, 9.278], [0.017, 1.977, 10.733], [0.0, 3.986, 0.715], [1.993, 3.986, 2.142], [1.993, 5.996, 3.548], [0.016, 5.996, 4.975], [0.085, 3.986, 6.347], [1.993, 3.986, 7.845], [1.993, 5.979, 9.278], [0.017, 5.995, 10.733], [3.969, -0.0, 0.736], [5.979, -0.0, 2.142], [5.979, 1.992, 3.569], [3.97, 1.976, 4.975], [3.986, 0.0, 6.43], [5.979, 0.0, 7.863], [5.979, 1.908, 9.361], [3.969, 1.977, 10.733], [3.985, 3.986, 0.715], [5.979, 3.986, 2.142], [5.979, 5.979, 3.569], [3.97, 5.996, 4.975], [3.901, 3.986, 6.347], [5.979, 3.986, 7.854], [5.979, 6.064, 9.361], [3.969, 5.995, 10.733]]}}, "superlattice_before_relaxing": {"cell_A": [[7.972, 0.0, 0.0], [0.0, 7.972, 0.0], [0.0, 0.0, 33.29]], "symbols": ["Si", "Si", "Ge", "Si", "Ge", "Si", "Si", "Si", "Si", "Si", "Si", "Si", "Si", "Ge", "Si", "Si", "Ge", "Si", "Ge", "Si", "Si", "Si", "Si", "Si", "Si", "Ge", "Ge", "Ge", "Ge", "Ge", "Si", "Si", "Si", "Si", "Ge", "Si", "Si", "Si", "Si", "Si", "Ge", "Si", "Ge", "Si", "Si", "Ge", "Ge", "Ge", "Ge", "Ge", "Ge", "Ge", "Ge", "Ge", "Ge", "Ge", "Ge", "Ge", "Ge", "Ge", "Ge", "Ge", "Ge", "Ge", "Ge", "Ge", "Ge", "Ge", "Ge", "Ge", "Ge", "Ge", "Ge", "Ge", "Ge", "Ge", "Ge", "Sn", "Ge", "Ge", "Ge", "Ge", "Ge", "Ge", "Ge", "Ge", "Ge", "Ge", "Ge", "Ge", "Ge", "Ge", "Ge", "Ge", "Ge", "Ge"], "positions_A": [[0.004, 7.972, 0.664], [1.959, 7.95, 2.01], [1.988, 1.993, 3.355], [0.005, 2.01, 4.732], [0.008, 7.969, 6.08], [2.015, 0.005, 7.441], [1.987, 1.967, 8.776], [0.008, 1.978, 10.102], [0.029, 3.987, 0.629], [1.991, 4.008, 1.986], [1.963, 5.979, 3.333], [0.03, 5.961, 4.711], [0.005, 3.989, 6.032], [1.959, 3.982, 7.435], [1.99, 6.005, 8.769], [0.004, 5.994, 10.095], [3.982, 7.967, 0.67], [6.012, 0.003, 1.99], [5.984, 1.965, 3.378], [3.981, 1.956, 4.726], [3.979, 0.022, 6.101], [5.958, 0.001, 7.436], [5.985, 1.972, 8.782], [3.978, 2.01, 10.082], [3.956, 3.991, 0.635], [5.979, 3.982, 1.964], [6.011, 6.004, 3.354], [3.956, 6.016, 4.705], [3.982, 3.962, 6.051], [6.013, 3.986, 7.429], [5.982, 6.001, 8.774], [3.982, 5.962, 10.075], [0.004, 7.972, 11.433], [1.959, 7.95, 12.779], [1.988, 1.993, 14.124], [0.005, 2.01, 15.501], [0.029, 3.987, 11.398], [1.991, 4.008, 12.755], [1.963, 5.979, 14.102], [0.03, 5.961, 15.48], [3.982, 7.967, 11.44], [6.012, 0.003, 12.759], [5.984, 1.965, 14.147], [3.981, 1.956, 15.495], [3.956, 3.991, 11.404], [5.979, 3.982, 12.733], [6.011, 6.004, 14.124], [3.956, 6.016, 15.474], [0.017, -0.0, 16.89], [1.993, -0.0, 18.296], [1.993, 1.976, 19.701], [0.016, 1.976, 21.129], [0.0, -0.0, 22.583], [1.993, -0.0, 24.008], [1.993, 1.993, 25.432], [0.017, 1.977, 26.887], [0.0, 3.986, 16.869], [1.993, 3.986, 18.296], [1.993, 5.996, 19.701], [0.016, 5.996, 21.129], [0.085, 3.986, 22.501], [1.993, 3.986, 23.998], [1.993, 5.979, 25.432], [0.017, 5.995, 26.887], [3.969, -0.0, 16.89], [5.979, -0.0, 18.295], [5.979, 1.992, 19.723], [3.97, 1.976, 21.129], [3.986, -0.0, 22.583], [5.979, -0.0, 24.017], [5.979, 1.908, 25.514], [3.969, 1.977, 26.887], [3.985, 3.986, 16.869], [5.979, 3.986, 18.296], [5.979, 5.979, 19.723], [3.97, 5.996, 21.129], [3.901, 3.986, 22.501], [5.979, 3.986, 24.008], [5.979, 6.064, 25.514], [3.969, 5.995, 26.887], [0.017, -0.0, 28.314], [1.993, -0.0, 29.72], [1.993, 1.976, 31.125], [0.016, 1.976, 32.553], [0.0, 3.986, 28.293], [1.993, 3.986, 29.72], [1.993, 5.996, 31.125], [0.016, 5.996, 32.553], [3.969, -0.0, 28.314], [5.979, -0.0, 29.719], [5.979, 1.992, 31.147], [3.97, 1.976, 32.553], [3.985, 3.986, 28.293], [5.979, 3.986, 29.72], [5.979, 5.979, 31.147], [3.97, 5.996, 32.553]]}, "superlattice_after_relaxing": {"cell_A": [[7.972, 0.0, 0.0], [0.0, 7.972, 0.0], [0.0, 0.0, 33.29]], "symbols": ["Si", "Si", "Ge", "Si", "Ge", "Si", "Si", "Si", "Si", "Si", "Si", "Si", "Si", "Ge", "Si", "Si", "Ge", "Si", "Ge", "Si", "Si", "Si", "Si", "Si", "Si", "Ge", "Ge", "Ge", "Ge", "Ge", "Si", "Si", "Si", "Si", "Ge", "Si", "Si", "Si", "Si", "Si", "Ge", "Si", "Ge", "Si", "Si", "Ge", "Ge", "Ge", "Ge", "Ge", "Ge", "Ge", "Ge", "Ge", "Ge", "Ge", "Ge", "Ge", "Ge", "Ge", "Ge", "Ge", "Ge", "Ge", "Ge", "Ge", "Ge", "Ge", "Ge", "Ge", "Ge", "Ge", "Ge", "Ge", "Ge", "Ge", "Ge", "Sn", "Ge", "Ge", "Ge", "Ge", "Ge", "Ge", "Ge", "Ge", "Ge", "Ge", "Ge", "Ge", "Ge", "Ge", "Ge", "Ge", "Ge", "Ge"], "positions_A": [[0.004, 7.973, 0.65], [1.954, 7.95, 2.004], [1.987, 1.99, 3.355], [0.005, 2.008, 4.733], [0.008, 7.969, 6.085], [2.015, 0.004, 7.444], [1.987, 1.966, 8.778], [0.008, 1.976, 10.103], [0.029, 3.984, 0.647], [1.992, 4.007, 1.99], [1.961, 5.981, 3.332], [0.029, 5.963, 4.712], [0.004, 3.988, 6.032], [1.96, 3.981, 7.436], [1.991, 6.005, 8.771], [0.004, 5.996, 10.095], [3.981, 7.967, 0.673], [6.017, 0.003, 1.982], [5.985, 1.963, 3.376], [3.981, 1.953, 4.726], [3.979, 0.022, 6.104], [5.958, 0.001, 7.44], [5.985, 1.971, 8.783], [3.978, 2.01, 10.084], [3.955, 3.99, 0.648], [5.978, 3.98, 1.966], [6.011, 6.006, 3.352], [3.956, 6.019, 4.704], [3.983, 3.962, 6.05], [6.012, 3.986, 7.43], [5.981, 6.002, 8.776], [3.982, 5.961, 10.077], [0.005, 7.971, 11.438], [1.961, 7.951, 12.788], [1.987, 2.0, 14.129], [0.003, 2.001, 15.505], [0.029, 3.986, 11.393], [1.988, 4.007, 12.75], [1.96, 5.971, 14.104], [0.028, 5.971, 15.483], [3.981, 7.967, 11.442], [6.01, 0.003, 12.765], [5.985, 1.973, 14.149], [3.984, 1.992, 15.495], [3.956, 3.99, 11.403], [5.982, 3.981, 12.727], [6.014, 5.997, 14.123], [3.958, 5.982, 15.469], [0.004, -0.003, 16.845], [1.987, 0.005, 18.265], [1.99, 1.972, 19.692], [0.016, 1.974, 21.125], [0.0, -0.001, 22.582], [1.994, 0.0, 24.005], [1.994, 1.992, 25.431], [0.019, 1.974, 26.889], [0.004, 3.989, 16.862], [1.992, 3.982, 18.295], [1.993, 6.001, 19.686], [0.018, 5.999, 21.12], [0.086, 3.987, 22.495], [1.994, 3.986, 23.995], [1.994, 5.98, 25.431], [0.018, 5.998, 26.89], [3.983, 0.022, 16.867], [5.985, -0.001, 18.283], [5.982, 1.992, 19.714], [3.97, 1.975, 21.119], [3.986, 0.0, 22.579], [5.978, -0.0, 24.016], [5.978, 1.907, 25.517], [3.967, 1.975, 26.891], [3.984, 3.966, 16.872], [5.981, 3.988, 18.291], [5.979, 5.982, 19.715], [3.969, 5.998, 21.119], [3.901, 3.986, 22.494], [5.979, 3.987, 24.006], [5.978, 6.066, 25.517], [3.968, 5.997, 26.892], [0.02, 0.001, 28.326], [1.992, -0.0, 29.75], [1.99, 1.998, 31.143], [0.009, 1.994, 32.575], [-0.0, 3.985, 28.289], [1.99, 3.986, 29.716], [1.988, 5.974, 31.145], [0.003, 5.977, 32.576], [3.966, 0.0, 28.328], [5.979, 0.001, 29.729], [5.981, 1.999, 31.151], [3.976, 2.014, 32.563], [3.986, 3.986, 28.294], [5.982, 3.985, 29.717], [5.983, 5.973, 31.144], [3.982, 5.957, 32.555]]}, "run_times": ["r²SCAN+rVV10 relaxation of a strained layer in VASP, 2 runs (32 atoms): 897 to 1,856 s each on 16 vCPUs (AMD EPYC).", "r²SCAN and HSE06 levels of a strained layer in VASP, 2 runs (32 atoms): 1,230 to 3,179 s each on 16 vCPUs (AMD EPYC).", "r²SCAN levels of a strained layer, without and with spin–orbit coupling, in VASP, 2 runs (32 atoms): 736 to 964 s each on 16 vCPUs (Intel Xeon).", "r²SCAN relaxation of the superlattice in VASP (96 atoms): 1,010 s on 60 vCPUs (AMD EPYC)."]}